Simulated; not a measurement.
{"formula": "Zr6O", "space_group": "P-31m", "property": "relaxed structure and formation energy", "method": {"name": "r²SCAN", "program": "dft", "known_error": "On alloys and other crystals with few anions or none in our tests, it missed measured formation enthalpies by 0.05 eV per atom and volumes by 1.5% on average. Its competing phases and elements may have used one too. Put on one zero, their energies agreed within 0.13 meV per atom in nine of ten, but about one magnetic run in fifty ended in another state."}, "notes": ["A learned potential took the relaxation's first steps, and DFT finished it. No distortion of lower symmetry was looked for, except any that an order of spins or orbitals brings, so the crystal may be unstable against one.", "The hull is built from a list of measured and predicted phases of these elements, in the same method. Most of those were relaxed by a learned potential and then loosely by DFT, which in a few left the potential's cell as it was.", "In our tests the cohesive energies of 22 transition metals missed by 0.4 eV per atom on average, and a compound carries its elements' errors in proportion.", "The states at the Fermi level are averaged over about 0.1 eV.", "The formation energy is relative to ω-Zr (lower in r²SCAN than its usual form) and O₂ molecules."], "structure": {"cell": {"a": 5.649, "c": 5.183}, "sites": [["Zr", "6k", 0.3303, 0, 0.2535], ["O", "1a", 0, 0, 0]], "relaxed_in": "r²SCAN", "before_relaxation": {"source": "a calculated one, made by putting other elements into a structure from the Materials Project or the Crystallography Open Database and relaxing it with the learned potential PET-OMat", "space_group": "P-31m", "cell": {"a": 5.646, "c": 5.213}, "sites": [["Zr", "6k", 0.3293, 0, 0.2539], ["O", "1a", 0, 0, 0]]}}, "values": {"formation_energy_eV_per_atom": -0.86, "energy_above_hull_meV_per_atom": 15, "cohesive_energy_eV_per_atom": 6.14, "band_gap_eV": 0.0, "states_at_fermi_level_per_eV_per_atom": 0.57, "unenhanced_sommerfeld_coefficient_mJ_per_K2_per_mol_of_atoms": 1.34, "density_g_per_cm3": 6.53, "volume_Å3_per_atom": 20.46, "magnetic_order": "none", "dimensions_of_bonding": 3, "is_polar": false, "nearest_neighbours_Å": {"Zr–O": 2.28}, "neighbours": {"Zr": "1 O at 2.28 Å and 12 Zr at 3.16 to 3.28 Å", "O": "6 Zr at 2.28 Å [OZr₆ octahedron]"}, "lowest_mixture_of_other_formulas": [{"formula": "Zr4O", "space_group": "R-3", "share_of_atoms": 0.714, "formation_energy_eV_per_atom": -1.219, "structure_is_from": "the Materials Project"}, {"formula": "Zr", "share_of_atoms": 0.286}], "energy_above_that_mixture_meV_per_atom": 11}, "notes_on_the_results": {"notes": ["The crystal lies 15 meV per atom above another structure of this formula, one built by analogy with a form of Ti₆O, in space group P-31c. That structure has a formation energy of −0.875 eV per atom and 20.5 Å³ per atom, and is listed with 14 atoms in its primitive cell. On its own mesh of k-points, that structure's gap is zero in r²SCAN.", "The relaxed crystal is itself among the listed phases, one built by analogy with a form of Ti₆O.", "No lower state came from starting with parallel spins."]}, "run_times": {"relaxation_and_ground_state": ["r²SCAN single point, 5 runs (7 atoms): from 7 s (7×7×7 k-mesh, light settings) to 20 s (7×7×7 k-mesh, spin-polarised, light settings) on 4 vCPUs, summing to 70 s.", "r²SCAN relaxation (7 atoms, 7×7×7 k-mesh, 5 steps): 11 s on 4 vCPUs (AMD EPYC).", "r²SCAN relaxation (7 atoms, 768 k-points, 4 steps): 8 s on 16 vCPUs (AMD EPYC).", "r²SCAN single point with band energies (7 atoms, 392 k-points, bands at 216 k-points): 7 s on 16 vCPUs (AMD EPYC).", "Together these used 9.4 vCPU-minutes."]}}